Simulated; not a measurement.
{"formula": "Rb2Al2P2S9", "space_group": "Pmn2_1", "property": "electric field gradients and quadrupole couplings", "method": {"name": "r²SCAN+rVV10", "program": "dft", "known_error": "In our tests on 74 crystals, 83 quadrupole couplings of various elements lay typically 10% from the measured ones, and within 25% four times in five, though small ones can be far off."}, "notes": ["The gradients are for atoms at rest. Vzz is the tensor's principal value of largest size. A coupling is the size of eQVzz/h, for the isotope's tabulated quadrupole moment Q (Stone, IAEA, INDC(NDS)-0833, 2021). A site's number counts its element's sites in the structure's order.", "The remaining notes are on the crystal's structure and ground state.", "The gap in r²SCAN+rVV10 is typically 20 to 30% too narrow, by our tests."], "caution": "Some of these results are doubtful; see the notes after them.", "values": {"sites": {"Rb1": {"Vzz_1e21_V_per_m2": 1.42, "asymmetry": 0.15, "isotope": "87Rb", "quadrupole_coupling_size_MHz": 4.58, "highest_NQR_line_MHz": 2.3}, "Rb2": {"Vzz_1e21_V_per_m2": -1.71, "asymmetry": 0.73, "isotope": "87Rb", "quadrupole_coupling_size_MHz": 5.53, "highest_NQR_line_MHz": 3.0}, "Al": {"Vzz_1e21_V_per_m2": -1.68, "asymmetry": 0.87, "Vzz_axis": "along a", "isotope": "27Al", "quadrupole_coupling_size_MHz": 5.95, "highest_NQR_line_MHz": 1.61}, "P1": {"Vzz_1e21_V_per_m2": -3.62, "asymmetry": 0.54}, "P2": {"Vzz_1e21_V_per_m2": -4.04, "asymmetry": 0.56}, "S1": {"Vzz_1e21_V_per_m2": -21.0, "asymmetry": 0.61, "isotope": "33S", "quadrupole_coupling_size_MHz": 35.3, "highest_NQR_line_MHz": 18.7}, "S2": {"Vzz_1e21_V_per_m2": 19.6, "asymmetry": 0.04, "isotope": "33S", "quadrupole_coupling_size_MHz": 33.0, "highest_NQR_line_MHz": 16.5}, "S3": {"Vzz_1e21_V_per_m2": -6.49, "asymmetry": 0.26, "isotope": "33S", "quadrupole_coupling_size_MHz": 10.9, "highest_NQR_line_MHz": 5.51}, "S4": {"Vzz_1e21_V_per_m2": -6.96, "asymmetry": 0.61, "isotope": "33S", "quadrupole_coupling_size_MHz": 11.7, "highest_NQR_line_MHz": 6.18}, "S5": {"Vzz_1e21_V_per_m2": 19.2, "asymmetry": 0.08, "isotope": "33S", "quadrupole_coupling_size_MHz": 32.2, "highest_NQR_line_MHz": 16.1}, "S6": {"Vzz_1e21_V_per_m2": 17.6, "asymmetry": 0.55, "isotope": "33S", "quadrupole_coupling_size_MHz": 29.5, "highest_NQR_line_MHz": 15.5}, "S7": {"Vzz_1e21_V_per_m2": 17.8, "asymmetry": 0.59, "isotope": "33S", "quadrupole_coupling_size_MHz": 29.8, "highest_NQR_line_MHz": 15.8}}}, "structure": {"cell": {"a": 7.064, "b": 11.868, "c": 9.6}, "sites": [["Rb", "2a", 0, 0.0974, 0], ["Rb", "2a", 0, 0.6132, 0.3447], ["Al", "4b", 0.2421, 0.2969, 0.304], ["P", "2a", 0, 0.0574, 0.4242], ["P", "2a", 0, 0.3119, 0.6205], ["S", "2a", 0, 0.1325, 0.6251], ["S", "2a", 0, 0.3463, 0.821], ["S", "2a", 0, 0.3575, 0.1794], ["S", "2a", 0, 0.6504, 0.6947], ["S", "2a", 0, 0.8956, 0.4671], ["S", "4b", 0.2421, 0.1033, 0.3186], ["S", "4b", 0.2422, 0.3705, 0.525]], "relaxed_in": "r²SCAN+rVV10", "starting_structure": "a guess, made by putting other elements into another crystal's structure, and relaxing or resizing it with learned potentials"}, "ground_state": {"method": "r²SCAN+rVV10", "program": "dft", "energy_above_hull_meV_per_atom": 0, "magnetic_order": "none"}, "notes_on_the_results": {"notes": ["By Löwdin's projections, Al's p orbital along the axis of Vzz holds 0.55 electrons, and the two across it 0.55 each on average. These counts move charge from anions to cations, so they compare only between sites with like neighbours, and to about 0.03 electron. In our tests an imbalance of under 0.2 electron followed the gradient poorly.", "Where the asymmetry is near 1, Vzz's sign and axis say little."]}, "run_times": {"this_property": ["r²SCAN+rVV10 single point with electric field gradients (30 atoms, 48 k-points): 19 s on 16 vCPUs (Intel Xeon).", "r²SCAN+rVV10 single point (30 atoms, 48 k-points): 44 s on 16 vCPUs (Intel Xeon).", "Together these used 17 vCPU-minutes."]}}